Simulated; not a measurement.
{"formula": "CaTa2O6", "space_group": "Pnma", "property": "phonon spectrum", "method": {"name": "harmonic phonons by finite displacements in r²SCAN", "program": "The DFT code for the forces and phonopy 4.13 for the interpolation, with our own scripts for the force constants and sums", "known_error": "In our tests of r²SCAN on insulators without moments, the highest optical frequency at Γ, without any longitudinal shift, was typically 1.3% from the measured one (91 crystals) and the entropy at 298 K 1.2% (62), with nine in ten within about 6 and 4%, but one soft polar mode was 30% too low."}, "notes": ["The force constants are from frozen waves at 8 distinct wavevectors, on a superlattice that is at least 10 Å across.", "The LO–TO splitting is from Born charges and ε∞ found by perturbation theory with r²SCAN.", "The sums over the modes are given whether or not the crystal survives to each temperature, and leave out anharmonicity and thermal expansion.", "An instability between the calculated wavevectors could be missed, as could a weak one to a uniform strain.", "The Debye temperature is that of a Debye spectrum with the same mean frequency, and can lie far from the usual one, which rests on the sound waves.", "The dispersion's lines are in the reciprocal axes of the conventional cell, and run from Γ up to the wave that doubles the primitive cell. A point with * is interpolated, which is least sure for the lowest branches, and can make a real mode imaginary. At ζ = 0 the longitudinal modes have their shift for that direction. Only the lowest and the highest modes are listed, and … stands for the rest.", "Wavevectors q are in the reciprocal axes of the conventional cell.", "The values leave out spin–orbit coupling.", "The remaining notes are on the crystal's structure and ground state.", "In a wide-gap oxide of Ti, V, Nb, Ta, Mo or W, the gap in r²SCAN is typically 0 to 15% below the measured edge of absorption, by our tests."], "values": {"has_imaginary_modes": false, "highest_frequency_cm-1": 906, "optical_frequencies_at_gamma_cm-1": [49, 53, 59, 64, 84, 90, 103, 107, 125, 137, 143, 146, 146, 160, 161, 161, 168, 170, 171, 173, 176, 181, 187, 189, 200, 206, 208, 208, 213, 221, 225, 226, 227, 236, 242, 242, 248, 255, 255, 259, 265, 270, 280, 286, 286, 291, 313, 316, 320, 327, 327, 332, 338, 344, 351, 355, 360, 364, 365, 373, 375, 389, 392, 395, 396, 409, 417, 422, 434, 437, 447, 451, 460, 465, 466, 472, 474, 486, 492, 495, 499, 500, 521, 534, 535, 539, 555, 562, 628, 635, 639, 640, 640, 646, 647, 653, 680, 681, 734, 840, 857, 874, 877, 893, 906], "frequencies_at_zone_boundary_cm-1": {"q = (1/2, 0, 0)": [38, 38, 50, 50, 56, 56, 91, 91, 92, 92, 111, 111, 136, 136, 141, 141, 144, 144, 169, 169, 179, 179, 182, 182, 185, 185, 192, 192, 210, 210, 216, 216, 225, 225, 230, 230, 243, 243, 252, 252, 254, 254, 259, 259, 280, 280, 303, 303, 310, 310, 319, 319, 324, 324, 343, 343, 355, 355, 359, 359, 364, 364, 376, 376, 385, 385, 404, 404, 418, 418, 431, 431, 449, 449, 458, 458, 467, 467, 475, 475, 491, 491, 504, 504, 522, 522, 528, 528, 558, 558, 629, 629, 643, 643, 644, 644, 647, 647, 680, 680, 730, 730, 863, 863, 878, 878, 901, 901], "q = (0, 1/2, 0)": [51, 51, 67, 67, 88, 88, 118, 118, 121, 121, 140, 140, 143, 143, 148, 148, 157, 157, 164, 164, 174, 174, 177, 177, 189, 189, 196, 196, 216, 216, 219, 219, 222, 222, 222, 222, 232, 232, 252, 252, 263, 263, 272, 272, 275, 275, 279, 279, 288, 288, 297, 297, 332, 332, 339, 339, 347, 347, 364, 364, 384, 384, 393, 393, 399, 399, 413, 413, 417, 417, 425, 425, 443, 443, 459, 459, 460, 460, 472, 472, 480, 480, 490, 490, 521, 521, 552, 552, 604, 604, 606, 606, 645, 645, 646, 646, 660, 660, 665, 665, 810, 810, 854, 854, 868, 868, 890, 890], "q = (0, 0, 1/2)": [57, 57, 58, 58, 74, 74, 78, 78, 107, 107, 111, 111, 115, 115, 143, 143, 153, 153, 159, 159, 176, 176, 179, 179, 188, 188, 200, 200, 201, 201, 220, 220, 229, 229, 230, 230, 240, 240, 251, 251, 259, 259, 261, 261, 270, 270, 289, 289, 304, 304, 315, 315, 319, 319, 339, 339, 353, 353, 357, 357, 360, 360, 376, 376, 381, 381, 405, 405, 417, 417, 424, 424, 447, 447, 460, 460, 472, 472, 478, 478, 506, 506, 515, 515, 530, 530, 550, 550, 556, 556, 598, 598, 610, 610, 633, 633, 635, 635, 649, 649, 813, 813, 821, 821, 878, 878, 886, 886], "q = (1/2, 0, 1/2)": [57, 57, 58, 58, 76, 76, 86, 86, 95, 95, 120, 120, 135, 135, 137, 137, 144, 144, 157, 157, 174, 174, 179, 179, 189, 189, 201, 201, 210, 210, 221, 221, 225, 225, 231, 231, 249, 249, 251, 251, 253, 253, 257, 257, 268, 268, 292, 292, 305, 305, 316, 316, 319, 319, 319, 319, 355, 355, 364, 364, 368, 368, 371, 371, 376, 376, 404, 404, 419, 419, 429, 429, 439, 439, 462, 462, 471, 471, 485, 485, 500, 500, 510, 510, 531, 531, 546, 546, 557, 557, 602, 602, 610, 610, 631, 631, 638, 638, 646, 646, 815, 815, 819, 819, 878, 878, 886, 886], "q = (1/2, 1/2, 0)": [74, 74, 74, 74, 101, 101, 101, 101, 129, 129, 129, 129, 146, 146, 146, 146, 153, 153, 153, 153, 176, 176, 176, 176, 191, 191, 191, 191, 220, 220, 220, 220, 223, 223, 223, 223, 246, 246, 246, 246, 269, 269, 269, 269, 273, 273, 273, 273, 295, 295, 295, 295, 342, 342, 342, 342, 351, 351, 351, 351, 384, 384, 384, 384, 408, 408, 408, 408, 426, 426, 426, 426, 453, 453, 453, 453, 461, 461, 461, 461, 487, 487, 487, 487, 542, 542, 542, 542, 604, 604, 604, 604, 646, 646, 646, 646, 662, 662, 662, 662, 824, 824, 824, 824, 885, 885, 885, 885], "q = (0, 1/2, 1/2)": [77, 77, 78, 78, 104, 104, 112, 112, 121, 121, 126, 126, 127, 127, 138, 138, 147, 147, 155, 155, 179, 179, 181, 181, 192, 192, 194, 194, 208, 208, 210, 210, 240, 240, 240, 240, 249, 249, 253, 253, 254, 254, 267, 267, 280, 280, 282, 282, 296, 296, 302, 302, 322, 322, 323, 323, 356, 356, 368, 368, 382, 382, 382, 382, 403, 403, 416, 416, 416, 416, 428, 428, 435, 435, 440, 440, 453, 453, 487, 487, 496, 496, 500, 500, 567, 567, 568, 568, 605, 605, 612, 612, 615, 615, 623, 623, 638, 638, 640, 640, 846, 846, 848, 848, 856, 856, 857, 857], "q = (1/2, 1/2, 1/2)": [82, 82, 82, 82, 111, 111, 111, 111, 122, 122, 122, 122, 138, 138, 138, 138, 148, 148, 148, 148, 175, 175, 175, 175, 194, 194, 194, 194, 209, 209, 209, 209, 241, 241, 241, 241, 247, 247, 247, 247, 261, 261, 261, 261, 280, 280, 280, 280, 297, 297, 297, 297, 327, 327, 327, 327, 366, 366, 366, 366, 381, 381, 381, 381, 402, 402, 402, 402, 421, 421, 421, 421, 440, 440, 440, 440, 472, 472, 472, 472, 498, 498, 498, 498, 562, 562, 562, 562, 608, 608, 608, 608, 629, 629, 629, 629, 632, 632, 632, 632, 848, 848, 848, 848, 856, 856, 856, 856]}, "dispersion_cm-1": {"(ζ, 0, 0)": {"ζ = 0": [0, 0, 0, 49, 53, 59, 64, 83, 90, 103, 122, 125, 137, 143, 146, 146, 160, "…", 874, 877, 879, 893, 906], "ζ = 1/4*": [21, 26, 44, 47, 54, 58, 74, 75, 94, 100, 127, 128, 129, 134, 138, "…", 870, 877, 879, 896, 905], "ζ = 1/2": [38, 38, 50, 50, 56, 56, 91, 91, 92, 92, 111, 111, 136, 136, 141, 141, 144, 144, 169, 169, 179, 179, 182, 182, 185, 185, 192, 192, 210, 210, "…", 679, 679, 730, 730, 863, 863, 878, 878, 901, 901]}, "(0, ζ, 0)": {"ζ = 0": [0, 0, 0, 49, 53, 59, 64, 83, 90, 103, 107, 137, 143, 146, 146, 158, 160, "…", 857, 874, 877, 894, 906], "ζ = 1/4*": [31, 34, 61, 75, 86, 87, 89, 94, 98, 100, 112, 136, 141, 141, 154, "…", 847, 869, 878, 887, 903], "ζ = 1/2": [51, 51, 67, 67, 88, 88, 118, 118, 121, 121, 140, 140, 143, 143, 148, 148, 157, 157, 164, 164, 174, 174, 177, 177, 189, 189, 196, 196, 216, 216, "…", 665, 665, 810, 810, 854, 854, 868, 868, 890, 890]}, "(0, 0, ζ)": {"ζ = 0": [0, 0, 0, 49, 53, 59, 64, 83, 90, 103, 107, 125, 137, 143, 146, 146, 160, "…", 857, 874, 877, 893, 906], "ζ = 1/4*": [42, 46, 53, 55, 59, 64, 72, 82, 91, 105, 106, 123, 129, 134, 142, "…", 858, 864, 875, 889, 900], "ζ = 1/2": [57, 57, 58, 58, 74, 74, 78, 78, 107, 107, 111, 111, 115, 115, 143, 143, 153, 153, 159, 159, 176, 176, 179, 179, 188, 188, 200, 200, 201, 201, "…", 649, 649, 813, 813, 821, 821, 878, 878, 886, 886]}}, "density_of_states": {"bin_width_cm-1": 50, "percent_of_modes": [1, 6, 9, 10, 10, 9, 6, 9, 8, 8, 4, 3, 7, 2, 0, 1, 2, 4, 0]}, "mean_frequency_cm-1": 366, "mean_frequency_by_element_cm-1": {"Ca": 204, "Ta": 179, "O": 456}, "debye_temperature_of_the_mean_frequency_K": 703, "widest_gap_cm-1": 45, "branch_groups": [{"branches": 100, "range_cm-1": [0, 681], "kinetic_energy_percent": {"O": 64, "Ta": 24, "Ca": 12}}, {"branches": 8, "range_cm-1": [726, 906], "kinetic_energy_percent": {"O": 97}}], "zero_point_energy_meV_per_atom": 68.2, "vibrational_free_energy_meV_per_atom": {"50 K": 68, "100 K": 67, "200 K": 58, "298 K": 42, "600 K": -43, "1000 K": -211}, "vibrational_entropy_J_per_K_mol_atoms": {"50 K": 1.2, "100 K": 4.5, "200 K": 12.3, "298 K": 19.1, "600 K": 34.0, "1000 K": 46.1}, "isochoric_heat_capacity_J_per_K_mol_atoms": {"50 K": 2.6, "100 K": 7.6, "200 K": 15.0, "298 K": 18.9, "600 K": 23.0, "1000 K": 24.2}, "isochoric_specific_heat_at_298_K_J_per_g_K": 0.342, "mean_on_site_force_constant_N_per_m": {"Ca": 109, "Ta": 511, "O": 232}, "rms_displacement_along_one_axis_at_298_K_Å": {"Ca": 0.08, "Ta": 0.059, "O": 0.075}, "rms_displacement_along_one_axis_at_0_K_Å": {"Ca": 0.048, "Ta": 0.027, "O": 0.054}, "rms_displacement_by_axis_at_298_K_Å": {"Ca": {"a": 0.089, "b": 0.077, "c": 0.073}, "Ta": {"a": 0.057, "b": 0.06, "c": 0.06}, "O": {"a": 0.075, "b": 0.073, "c": 0.076}}}, "structure": {"cell": {"a": 11.095, "b": 7.505, "c": 5.362}, "sites": [["Ca", "4c", 0.0418, 0.25, 0.0417], ["Ta", "8d", 0.1412, 0.5056, 0.5378], ["O", "4c", 0.1448, 0.25, 0.4479], ["O", "4c", 0.378, 0.25, 0.1629], ["O", "8d", 0.024, 0.5406, 0.2711], ["O", "8d", 0.2123, 0.061, 0.8702]], "relaxed_in": "r²SCAN", "starting_structure": "a measured one from the Crystallography Open Database"}, "ground_state": {"method": "r²SCAN", "program": "dft", "energy_above_hull_meV_per_atom": 0, "magnetic_order": "none"}, "notes_on_the_results": {"notes": ["The optical frequencies at Γ are without the shift of the longitudinal modes, which takes none above the highest.", "The zone's boundary is listed only where a wave doubles the cell. The softest mode there has 84% of its kinetic energy on Ta and 11% on O, and moves the atoms mostly along b. Ta moves furthest."]}, "run_times": {"this_property": ["r²SCAN single point (36 atoms, 32 k-points): 31 s on 4 vCPUs (AMD EPYC).", "r²SCAN single point, 131 runs: from 11 s (36 atoms, 32 k-points) to 60 s (72 atoms, 16 k-points) on 16 vCPUs, summing to 64 min.", "r²SCAN DFPT permittivity and Born charges with their ground state (36 atoms, 24 k-points, further k-points of its own for the field's response): 35 s on 16 vCPUs (AMD EPYC).", "phonopy, phonon spectrum and thermal properties from given force constants (36 atoms): 6 s on 4 vCPUs (AMD EPYC).", "phonopy, phonon density of states from given force constants (36 atoms): 3 s on 4 vCPUs (AMD EPYC).", "phonopy, phonon dispersion from given force constants (36 atoms): 2 s on 4 vCPUs (AMD EPYC).", "Together these used 17 vCPU-hours."]}}